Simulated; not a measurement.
{"film": "amorphous In–Ga–Zn oxide (In:Ga:Zn = 10:1:1)", "defect": "an oxygen vacancy", "method": "Plane-wave PAW DFT in VASP 6.6.1, with the potentials In_d, Ga_d_GW, Zn, O and H, at 450 eV, in a periodic amorphous cell of about 72 metal atoms, made self-consistent at the one k-point (¼, ¼, ¼). Each run begins with a rough one in PBEsol, which in a charged cell gives a BRMIX warning, as it starts from neutral atoms. Every run is a single point at a structure that r²SCAN relaxed in our DFT code, in a cell that a learned potential had quenched. A defect's structure is a minimum from a search about one site. It needn't be the lowest there, nor its charge the stable one. The cell has one defect for about 100 O, and a uniform background cancels any charge. Its O are matched to the perfect film's by the least movement, which also names any vacant site, and a distance from the defect is from the nearest of that site and its H. r²SCAN and LAK are meta-GGAs, and HSE06 is a screened hybrid. A quadrupole coupling, as NMR sees it, is C_Q = eQV_zz/h, where V_zz is the largest principal value in size of the electric field gradient at the nucleus, with the atoms at rest and no spin. η is that tensor's asymmetry, from 0 to 1, and near 1 the sign of C_Q means little. Q is 2.85783 for ²H, −25.58 for ¹⁷O, 772 for ¹¹⁵In, 107 for ⁷¹Ga and 122 for ⁶⁷Zn, in mb (Pyykkö, Mol. Phys. 116, 1328, 2018), the last good to 8%. The cores are frozen, so their polarisation is left out. The atoms described are any H, any hydroxyl's O, the nearest metal to any H on metal and, where electrons are trapped, the nearby metal or pair of metals whose spheres gain most s electrons in r²SCAN. Beside an H, those must also match the metals that hold the electrons in our DFT code. If that leaves no O or no metal, the most changed one is added, which is that within 4 Å whose 1s level the defect moves most, up or down. In, Ga and Zn count as bonded to O within 2.65, 2.35 and 2.5 Å, and to H within 2.45, 2.2 and 2.25, and H to O within 1.3.", "film's_making": "The film is modelled by 7 cubic, periodic and stoichiometric cells of 177 atoms, with no surface and no hydrogen of their own. A learned potential cooled each from a melt, at 30 K/ps from 1,900 to 700 K, at no pressure. Most compositions were cooled more slowly, but those like this one then tend to crystallise. 1 more of this film's cells was dropped for beginning to crystallise. r²SCAN relaxed the cells to zero pressure, though a cube keeps a shear stress of about 1 GPa, and aged them: it put a vacancy (neutral, and +2) or a proton at each O, or a hydride beside each metal atom, relaxed, undid that and relaxed again, and kept any form that was over 0.04 eV lower with no O–O or metal–metal bond. A wider search can still find lower ones. A sputtered or ALD film isn't made so, and its structure may differ.", "known_errors": "Against PySCF's r²SCAN with all electrons in 11 small molecules, the gradients at In, Ga and Zn were on average 10 to 12% too small with the usual potentials, and 2 to 4% with semicore ones, which free the next s and p shells. With either they were about 4% too small at O, and 3% too large at H. In four cells of amorphous InGaZnO₄, semicore potentials raised In's by 10%, Ga's by 9% and Zn's by 4%. No value here is corrected for that. In five defects' cells with the usual potentials, a cutoff of 600 eV or four k-points moved an element's in r²SCAN by under 1% on average. No larger cell was tried, and no second code has repeated a film.", "lab_check": "Against seven measured couplings of Zn, Ga and O in crystalline oxides and hydroxides, r²SCAN's median miss was 20%, which misses our bar of 15%, LAK's 20% and HSE06's 18%. r²SCAN's were 20 to 26% too small at three Ga, 43% at the one Zn, and up to 17% too large at three O. With semicore potentials, which we tried afterwards, its median miss was 18%. We found none at In or H, or in a film.", "series": "Quadrupole couplings: oxygen vacancies in amorphous In–Ga–Zn oxide (In:Ga:Zn = 10:1:1)", "cell": {"name": "cell 6, site 122", "atoms_with_no_defect": "In60 Ga6 Zn6 O105", "side_Å": 13.31, "film's_density_g/cm³": 6.57}, "charge": "0", "metals_about_the_vacant_site_in_the_perfect_film": "Ga2Zn", "atoms_within_4_Å_of_the_defect_or_described_below,_by_their_numbers_in_this_cell,_xyz_in_Å": "the vacant site: 0.00 0.00 0.00; Ga 61: 0.89 0.49 1.10; Ga 62: 0.79 -0.89 -1.19; Zn 69: -1.78 -0.60 0.90; O 78: -0.07 -1.12 1.87; O 121: 0.86 2.21 -0.08; O 106: -2.50 1.11 0.51; O 128: 0.44 -2.68 -0.64; O 92: 0.46 1.69 2.41; O 137: 0.12 -0.77 -2.91; O 147: 2.60 -0.31 -1.56; O 151: 2.71 0.12 1.49; Ga 65: -1.03 0.73 -2.94; O 83: 0.47 1.90 -2.70; O 156: -2.53 -0.40 -2.33; In 3: -0.72 3.20 -1.11; In 31: 2.39 1.91 -1.70; In 57: 0.99 -3.17 1.40; O 73: -2.88 -2.15 0.28; O 122: -2.10 2.26 -2.29", "about_this_form": ["In r²SCAN this form's highest filled level lies over the conduction edge or within 0.3 eV of it, so in a larger cell the band may take its electrons."], "nuclei": [{"nucleus": "¹⁷O of atom 92", "is": "the most changed O within 4 Å", "neighbours_(and_how_many_O_each_metal_has)": "Ga at 1.84 Å (4 O), In at 2.02 Å (6 O), In at 2.10 Å (6 O)", "from_the_defect_Å": 2.98, "in_the_perfect_film": "Ga at 1.80 Å (4 O), In at 2.07 Å (6 O), In at 2.10 Å (6 O)", "moved_from_there_Å": 0.13, "in_the_perfect_film_in_r²SCAN": {"C_Q_MHz": 5.26, "η": 0.44}, "C_Q_MHz": {"r²SCAN": 5.11, "LAK": 4.69, "HSE06": 5.4}, "η": {"r²SCAN": 0.67, "LAK": 0.69, "HSE06": 0.65}}, {"nucleus": "⁷¹Ga of atom 62", "is": "a metal with a share of the trapped electrons", "neighbours": "O at 1.85, 1.90 and 1.94 Å; nearest metal Ga at 2.67 Å", "from_the_defect_Å": 1.68, "in_the_perfect_film": "O at 1.82, 1.85, 1.86 and 1.88 Å; nearest metal Ga at 3.06 Å", "moved_from_there_Å": 0.2, "s_electrons_gained_in_r²SCAN": 0.1, "in_the_perfect_film_in_r²SCAN": {"C_Q_MHz": 12.2, "η": 0.68}, "C_Q_MHz": {"r²SCAN": 18.4, "LAK": 18.3, "HSE06": 18.5}, "η": {"r²SCAN": 0.56, "LAK": 0.69, "HSE06": 0.65}}], "other_atoms_within_4_Å": {"columns": "the atom (and its neighbours), its distance from the defect in Å, C_Q in MHz in the perfect film in r²SCAN, the same here in r²SCAN, LAK and HSE06, and η here in r²SCAN", "rows": ["Ga 61 (4 O) 1.50 15.4 -15.4 -16.6 -16.3 0.59", "Zn 69 (4 O) 2.08 25.0 22.2 22.5 22.3 0.85", "O 78 (In2GaZn, was In3Ga) 2.18 3.38 2.86 2.64 2.90 0.68", "O 121 (In3Ga, was In4) 2.38 1.90 -2.55 -2.36 -2.49 0.50", "O 106 (In2Zn) 2.78 -2.86 3.26 3.00 3.42 0.44", "O 128 (In3Ga) 2.79 -2.76 -2.38 -2.14 -2.36 0.33", "O 137 (InGa2) 3.01 6.52 6.85 6.43 7.01 0.22", "O 147 (In2Ga) 3.05 4.54 3.94 3.74 4.21 0.14", "O 151 (In3Ga) 3.10 -2.87 -2.39 -2.22 -2.34 0.70", "Ga 65 (5 O) 3.20 23.5 22.7 22.9 23.5 0.29", "O 83 (In2GaZn) 3.33 4.05 3.98 3.78 4.16 0.75", "O 156 (In3Ga) 3.46 3.47 3.56 3.37 3.67 0.46", "In 3 (5 O) 3.47 -330 -247 -243 -261 0.37", "In 31 (6 O) 3.50 -269 -233 -231 -243 0.24", "In 57 (6 O) 3.60 167 -173 -172 -183 0.93", "O 73 (In3Zn) 3.60 -1.19 -1.40 -1.34 -1.49 0.84", "O 122 (In3Ga) 3.84 -2.71 -2.39 2.24 -2.57 0.92"]}, "run_times": ["r²SCAN ground state, with core levels and field gradients, in VASP, 2 runs (176 to 177 atoms): 788 to 793 s each on 16 vCPUs (AMD EPYC).", "LAK ground state, with core levels and field gradients, in VASP (176 atoms): 758 s on 16 vCPUs (AMD EPYC).", "HSE06 ground state, with core levels and field gradients, in VASP (176 atoms): 2,588 s on 16 vCPUs (Intel Xeon)."]}